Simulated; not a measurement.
{"material": "amorphous SiO₂/largely crystalline HfO₂ with an oxide layer of 75% Ti and 25% Dy", "family": "dipole layers between amorphous silica and largely crystalline hafnia", "design": {"dopant": "Dy", "codopant": "Ti", "share": 75}, "added_cations_1e14_per_cm2": {"Dy": 1.81, "Ti": 5.44}, "method": "Learned potentials made this structure. NEP89 quenched the two films, and PET-MAD relaxed them, and then, with every mass set to 25 u, melted the middle of the stack at 5000 K, held it at 3200 K for 4.5 ps, cooled it to 1400 K in 9 ps and then to 100 K, and relaxed it. r²SCAN in our DFT code at 500 eV (PAW, Γ point, dipole correction) then relaxed it for up to 12 steps, towards 0.12 eV/Å. Atoms tagged 0 stayed where the potentials put them, and those tagged 2 moved as one body. The undoped stacks' and crystalline oxides' values were calculated beforehand in our DFT code, with the same PAW files. A threshold shift is the vacuum step of a blank, which is the same stack with a layer of HfO₂, less this stack's. The learned potential is poor for open 4f shells, so it melted Y in place of Dy, and only the DFT relaxation tells the two apart. There Dy is trivalent, with its 4f electrons held in the core, so their levels are left out of the gap.", "check_against_measurements": "This method missed its check: for six elements, differences between mean shifts were 0.32 V off, where 0.25 was allowed and predicting no change gives 0.44. That supports a large change's direction, and not its size. The other quantities are unchecked. Measured with Dy alone, in other stacks: about −0.25 V from a 1 nm cap, of which an unknown share reached the interface (Van Elshocht et al., Journal of Vacuum Science and Technology B 27, 209, 2009). Measured with Ti alone, in other stacks: about +0.25 V for 1 nm of its oxide (Maeng et al., Applied Physics Letters 96, 082905, 2010).", "limits": "There is no silicon channel, gate metal or fixed charge, and the layer was put at the interface by hand. The potentials have no explicit long-range electrostatics. PET-MAD's energies favour large dipoles more than r²SCAN's do, so it probably exaggerates differences between layers. The slab's free faces can set its gap. The melt's height is fixed by an assumed volume for each oxide, which the added thickness mostly repeats.", "note": "This is one small glass. Its step scatters from glass to glass by 0.6 to 1.2 V, depending on the layer, so only the mean of many is a prediction. A state's shares are as our DFT code divides it among the atoms, and another division would give other shares.", "caution": "Some of these results are doubtful; see the notes after them.", "zero_of_the_shifts": "The blank only adds HfO₂ to HfO₂, which should shift nothing, yet its vacuum step lies 0.26 ± 0.05 V from that of the stack with no layer, for an unknown cause. So the zero of these shifts is unsure by about that much, and those from the blank were mostly more negative than the measured ones. This layer's mean shift is negative from the blank and positive from the stack with no layer, so the calculation doesn't show which way it moves a threshold.", "threshold_shift_of_all_cells_V": {"mean": -0.011, "standard_error": 0.064, "cells": 127, "mean_from_the_stack_with_no_layer": 0.257}, "r2SCAN": {"vacuum_step_hafnia_less_silica_eV": -1.742, "slab_gap_eV": 2.872, "highest_filled_state_shares": {"O": 0.94, "Si": 0.04, "Hf": 0.01, "Ti": 0.0, "Dy": 0.01}, "lowest_empty_state_shares": {"O": 0.19, "Si": 0.0, "Hf": 0.03, "Ti": 0.78, "Dy": 0.0}, "threshold_shift_V": 0.347, "largest_force_left_eV_per_angstrom": 0.115, "dopants": {"Dy": {"effective_coordination_number": 5.57, "oxygen_bond_angstrom": 2.299, "share_of_its_oxygens_on_Si": 0.4, "share_of_its_oxygens_on_Hf": 0.4}, "Ti": {"effective_coordination_number": 4.09, "oxygen_bond_angstrom": 1.86, "share_of_its_oxygens_on_Si": 0.12, "share_of_its_oxygens_on_Hf": 0.71}}, "Si_O_Si_bridges": 44, "oxygens_on_one_Si": 8, "O_O_bonds": 0}, "structure_from_the_learned_potentials": {"cell_angstrom": [10.5, 10.5, 29.0], "elements": "O O Si O Si O O O O O Si Si O O O O O O O Si O O Si O O O O O Si O O O O Si O Si O Si O O Si O O O Si O O O Si O Si Si Si Si Si O O O O O O O O O Si Si Si Si O Si O Si O O O Hf O O O O O O O Hf Hf O O O O O Hf Hf O O O O O O Hf Hf O O Hf O Hf O O Hf Hf O Hf Hf O O Hf O Hf O O Hf O O O O O O Hf O Hf O O Hf O O O Hf O Hf Hf O O Hf Hf O O O O O Ti Ti Ti O Ti Ti O O Dy O O O O O Dy O O O Ti", "tags": "11101100100001111100010011001010101110101001101101000000001100000111111121221212111222211121221111211111122112211222122221212222112211121122211211111111111111111111111", "positions_angstrom": [[2.338, 4.634, 9.56], [10.33, 4.692, 9.638], [2.261, 0.557, 9.514], [2.556, 7.418, 8.734], [2.685, 3.385, 10.573], [2.234, 9.442, 14.857], [2.048, 0.667, 7.907], [3.734, 3.728, 5.973], [1.494, 9.645, 9.849], [0.396, 8.59, 7.689], [4.088, 7.032, 8.383], [5.14, 9.681, 6.854], [4.251, 5.845, 7.296], [4.227, 2.906, 10.532], [4.699, 1.015, 12.426], [7.619, 3.98, 12.463], [0.201, 7.335, 9.934], [4.224, 7.616, 16.081], [7.866, 5.01, 7.584], [4.957, 4.532, 6.658], [5.914, 10.472, 8.056], [8.219, 0.017, 9.351], [1.022, 4.642, 8.547], [4.654, 8.32, 7.593], [6.29, 1.341, 10.362], [5.095, 8.401, 12.215], [7.579, 8.41, 7.885], [7.849, 2.363, 8.323], [8.293, 2.484, 12.57], [9.134, 9.117, 5.812], [2.493, 3.998, 12.058], [1.551, 3.405, 7.635], [7.107, 4.256, 9.948], [1.189, 8.236, 9.037], [7.637, 1.091, 16.358], [10.239, 5.978, 10.667], [7.269, 1.435, 13.256], [7.139, 3.821, 8.403], [7.817, 7.759, 13.33], [9.204, 5.132, 5.441], [1.785, 5.187, 12.912], [6.347, 9.361, 5.779], [3.873, 10.435, 6.181], [0.642, 5.845, 11.98], [8.955, 4.56, 16.208], [7.524, 7.031, 5.698], [6.588, 8.717, 10.25], [1.812, 1.999, 10.216], [2.306, 0.413, 6.323], [3.815, 0.382, 9.972], [7.704, 5.474, 6.036], [7.001, 9.549, 8.879], [0.225, 5.644, 5.829], [2.143, 3.384, 6.093], [7.676, 8.526, 6.259], [5.615, 3.677, 7.874], [6.231, 4.824, 5.629], [2.024, 1.841, 5.59], [4.794, 6.846, 9.788], [8.687, 2.025, 11.025], [0.423, 7.21, 5.373], [0.58, 5.734, 7.422], [1.295, 9.807, 5.657], [1.266, 4.502, 5.264], [0.193, 8.676, 6.097], [5.628, 7.526, 11.007], [7.416, 5.095, 11.298], [7.796, 1.526, 9.765], [8.714, 6.031, 11.1], [4.751, 1.396, 10.862], [4.828, 3.562, 15.183], [0.328, 3.032, 14.471], [9.079, 6.863, 21.901], [1.065, 4.415, 14.122], [7.33, 9.615, 23.675], [5.582, 8.326, 23.295], [3.906, 0.272, 19.951], [2.084, 4.343, 21.712], [7.38, 8.178, 19.834], [3.834, 1.933, 23.734], [3.896, 2.977, 19.676], [10.047, 3.414, 15.878], [5.525, 5.276, 17.838], [9.086, 3.084, 23.299], [0.331, 0.499, 22.201], [5.588, 4.334, 21.715], [0.335, 1.933, 23.728], [0.206, 0.876, 16.465], [0.559, 8.176, 19.518], [5.648, 2.593, 17.772], [9.08, 8.327, 23.294], [9.243, 9.021, 19.664], [3.827, 9.617, 23.669], [7.331, 7.175, 23.722], [3.913, 5.515, 20.012], [2.131, 0.204, 17.987], [2.101, 5.603, 18.107], [3.801, 8.182, 19.873], [7.331, 5.744, 22.195], [7.38, 1.367, 18.383], [7.121, 0.251, 20.061], [0.246, 5.36, 20.073], [5.597, 9.289, 19.656], [0.405, 2.931, 19.922], [2.165, 9.375, 19.567], [3.829, 7.177, 23.721], [3.831, 4.372, 23.667], [2.013, 4.232, 19.553], [0.448, 1.505, 18.474], [0.327, 9.618, 23.666], [3.83, 5.746, 22.195], [7.383, 6.712, 18.375], [7.305, 5.495, 20.01], [7.336, 1.931, 23.736], [3.832, 0.499, 22.207], [0.333, 4.374, 23.663], [3.73, 6.784, 18.336], [5.585, 9.585, 21.717], [2.082, 6.865, 21.897], [5.586, 3.081, 23.302], [2.084, 1.613, 21.913], [8.874, 10.273, 18.16], [5.581, 6.859, 21.905], [1.458, 1.855, 14.553], [2.079, 9.589, 21.711], [9.084, 4.338, 21.712], [2.084, 3.085, 23.297], [5.585, 1.61, 21.92], [3.776, 1.491, 18.219], [0.363, 0.174, 20.031], [9.082, 1.613, 21.915], [7.333, 0.496, 22.208], [5.596, 7.785, 18.213], [7.25, 2.961, 19.781], [3.676, 1.126, 16.108], [2.08, 8.329, 23.291], [2.303, 8.187, 17.847], [5.569, 4.063, 19.638], [0.331, 5.748, 22.19], [7.336, 4.371, 23.67], [9.076, 9.588, 21.715], [8.725, 7.773, 14.979], [9.157, 4.019, 19.642], [0.332, 7.178, 23.717], [2.7, 6.403, 13.49], [7.478, 4.082, 15.695], [10.203, 8.67, 16.44], [2.071, 2.698, 18.046], [5.612, 8.86, 16.393], [1.981, 0.518, 15.706], [9.099, 0.026, 16.212], [9.23, 7.368, 18.314], [2.701, 7.61, 14.906], [5.858, 3.976, 16.459], [5.529, 10.308, 17.828], [7.224, 7.875, 16.342], [6.816, 9.573, 12.867], [6.269, 6.156, 11.612], [9.346, 5.962, 15.545], [1.438, 6.888, 15.841], [8.658, 4.91, 17.805], [8.78, 9.801, 14.607], [5.269, 1.52, 14.396], [9.129, 2.376, 18.309], [9.69, 2.608, 13.394], [5.729, 9.812, 14.885], [0.574, 7.464, 17.473]]}, "structure_after_r2SCAN": {"cell_angstrom": [10.5, 10.5, 29.0], "elements": "O O Si O Si O O O O O Si Si O O O O O O O Si O O Si O O O O O Si O O O O Si O Si O Si O O Si O O O Si O O O Si O Si Si Si Si Si O O O O O O O O O Si Si Si Si O Si O Si O O O Hf O O O O O O O Hf Hf O O O O O Hf Hf O O O O O O Hf Hf O O Hf O Hf O O Hf Hf O Hf Hf O O Hf O Hf O O Hf O O O O O O Hf O Hf O O Hf O O O Hf O Hf Hf O O Hf Hf O O O O O Ti Ti Ti O Ti Ti O O Dy O O O O O Dy O O O Ti", "tags": "11101100100001111100010011001010101110101001101101000000001100000111111121221212111222211121221111211111122112211222122221212222112211121122211211111111111111111111111", "positions_angstrom": [[2.329, 4.639, 9.563], [10.302, 4.668, 9.606], [2.255, 0.552, 9.51], [2.556, 7.418, 8.734], [2.647, 3.378, 10.572], [2.087, 9.55, 14.587], [2.048, 0.667, 7.907], [3.734, 3.728, 5.973], [1.494, 9.642, 9.852], [0.396, 8.59, 7.689], [4.088, 7.032, 8.383], [5.14, 9.681, 6.854], [4.251, 5.845, 7.296], [4.2, 2.92, 10.582], [4.754, 0.981, 12.415], [7.686, 4.09, 12.413], [0.227, 7.32, 9.936], [4.017, 7.672, 15.836], [7.866, 5.01, 7.584], [4.957, 4.532, 6.658], [5.914, 10.472, 8.056], [8.216, 0.013, 9.368], [1.022, 4.642, 8.547], [4.654, 8.32, 7.593], [6.286, 1.331, 10.356], [4.993, 8.423, 12.169], [7.579, 8.41, 7.885], [7.849, 2.363, 8.323], [8.304, 2.578, 12.484], [9.134, 9.117, 5.812], [2.368, 3.991, 12.038], [1.551, 3.405, 7.635], [7.032, 4.247, 9.942], [1.189, 8.236, 9.037], [7.324, 1.277, 16.033], [10.148, 5.977, 10.596], [7.262, 1.548, 13.141], [7.139, 3.821, 8.403], [7.755, 7.868, 13.056], [9.204, 5.132, 5.441], [1.667, 5.215, 12.837], [6.347, 9.361, 5.779], [3.873, 10.435, 6.181], [0.411, 5.761, 11.984], [8.732, 4.62, 15.972], [7.524, 7.031, 5.698], [6.554, 8.738, 10.255], [1.797, 1.992, 10.203], [2.306, 0.413, 6.323], [3.812, 0.401, 9.967], [7.704, 5.474, 6.036], [7.001, 9.549, 8.879], [0.225, 5.644, 5.829], [2.143, 3.384, 6.093], [7.676, 8.526, 6.259], [5.615, 3.677, 7.874], [6.231, 4.824, 5.629], [2.024, 1.841, 5.59], [4.808, 6.828, 9.773], [8.697, 2.089, 10.958], [0.423, 7.21, 5.373], [0.58, 5.734, 7.422], [1.295, 9.807, 5.657], [1.266, 4.502, 5.264], [0.193, 8.676, 6.097], [5.584, 7.526, 11.009], [7.364, 5.153, 11.238], [7.79, 1.528, 9.748], [8.593, 6.129, 10.872], [4.741, 1.409, 10.865], [4.625, 3.65, 14.954], [0.274, 3.15, 14.414], [8.804, 6.969, 21.606], [1.046, 4.528, 14.148], [7.054, 9.722, 23.379], [5.307, 8.433, 23.0], [3.649, 0.392, 19.665], [1.809, 4.45, 21.416], [7.142, 8.278, 19.572], [3.558, 2.039, 23.438], [3.646, 3.108, 19.413], [9.901, 3.51, 15.781], [5.263, 5.421, 17.561], [8.811, 3.191, 23.004], [0.056, 0.606, 21.905], [5.312, 4.441, 21.419], [0.06, 2.039, 23.433], [-0.031, 0.929, 16.199], [0.323, 8.297, 19.209], [5.407, 2.74, 17.495], [8.805, 8.434, 22.998], [8.986, 9.136, 19.346], [3.552, 9.724, 23.374], [7.056, 7.282, 23.426], [3.627, 5.634, 19.709], [1.904, 0.357, 17.693], [1.788, 5.805, 17.837], [3.542, 8.301, 19.585], [7.056, 5.85, 21.9], [7.084, 1.465, 18.104], [6.882, 0.355, 19.793], [-0.044, 5.469, 19.782], [5.362, 9.395, 19.38], [0.166, 3.055, 19.62], [1.917, 9.5, 19.268], [3.553, 7.284, 23.426], [3.556, 4.479, 23.371], [1.747, 4.385, 19.253], [0.233, 1.658, 18.16], [0.052, 9.725, 23.37], [3.555, 5.853, 21.9], [7.152, 6.825, 18.108], [7.031, 5.592, 19.735], [7.06, 2.037, 23.44], [3.557, 0.606, 21.912], [0.058, 4.48, 23.367], [3.479, 6.921, 18.042], [5.31, 9.692, 21.421], [1.807, 6.972, 21.602], [5.311, 3.188, 23.006], [1.809, 1.72, 21.617], [8.472, 10.292, 17.797], [5.306, 6.966, 21.609], [1.396, 1.98, 14.461], [1.804, 9.696, 21.416], [8.809, 4.445, 21.416], [1.809, 3.191, 23.002], [5.309, 1.716, 21.624], [3.547, 1.639, 17.963], [0.077, 0.293, 19.694], [8.807, 1.72, 21.62], [7.058, 0.603, 21.913], [5.36, 7.896, 17.961], [6.971, 3.05, 19.508], [3.555, 1.175, 15.913], [1.805, 8.436, 22.995], [2.09, 8.357, 17.539], [5.318, 4.19, 19.346], [0.055, 5.855, 21.894], [7.061, 4.478, 23.374], [8.8, 9.695, 21.419], [8.554, 7.834, 14.747], [8.884, 4.091, 19.371], [0.057, 7.284, 23.422], [2.596, 6.482, 13.241], [7.289, 4.095, 15.412], [10.012, 8.729, 16.132], [1.852, 2.858, 17.748], [5.418, 8.889, 16.143], [1.852, 0.573, 15.518], [8.81, 0.194, 15.931], [8.992, 7.471, 18.03], [2.541, 7.724, 14.615], [5.652, 4.141, 16.192], [5.364, 10.419, 17.574], [6.987, 7.84, 16.066], [6.71, 9.708, 12.637], [6.195, 6.154, 11.642], [9.145, 6.003, 15.295], [1.274, 7.014, 15.544], [8.358, 4.98, 17.547], [8.469, 9.887, 14.397], [5.372, 1.587, 14.389], [8.862, 2.409, 18.069], [9.7, 2.696, 13.298], [5.605, 9.855, 14.683], [0.384, 7.552, 17.198]]}, "notes_on_the_results": {"known_limit": "Where our DFT code holds a lanthanide's 4f shell in the core, it uses pslibrary's PAW files with an added f projector. That projector was set by agreement with VASP, so a repeat in VASP isn't wholly independent. "}, "run_times": ["melt and quench of 2 cells with the learned potential PET-MAD, 64 runs (167 atoms): 2,048 to 5,146 s each on 4 vCPUs (AMD EPYC, Intel Xeon).", "r²SCAN relaxation in our DFT code, 127 runs (167 atoms): 100 to 1,174 s each on 16 vCPUs (AMD EPYC, Intel Xeon).", "HSE06 single point in our DFT code, 4 runs (167 atoms): 507 to 1,115 s each on 16 vCPUs (AMD EPYC, Intel Xeon)."]}